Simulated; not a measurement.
{"material": "amorphous SiO₂/largely crystalline HfO₂ with an oxide layer of 75% Ti and 25% Eu", "family": "dipole layers between amorphous silica and largely crystalline hafnia", "design": {"dopant": "Eu", "codopant": "Ti", "share": 75}, "added_cations_1e14_per_cm2": {"Eu": 1.81, "Ti": 5.44}, "method": "Learned potentials made this structure. NEP89 quenched the two films, and PET-MAD relaxed them, and then, with every mass set to 25 u, melted the middle of the stack at 5000 K, held it at 3200 K for 4.5 ps, cooled it to 1400 K in 9 ps and then to 100 K, and relaxed it. r²SCAN in VASP at 420 eV (PAW, Γ point, dipole correction) then relaxed it for up to 12 steps, towards 0.12 eV/Å. Atoms tagged 0 stayed where the potentials put them, and those tagged 2 moved as one body. A threshold shift is the vacuum step of a blank, which is the same stack with a layer of HfO₂, less this stack's. The learned potential is poor for open 4f shells, so it melted Y in place of Eu, and only the DFT relaxation tells the two apart. There Eu is trivalent, with its 4f electrons held in the core, so their levels are left out of the gap. Our DFT code has no PAW file of Eu, Gd or Yb with 4f in the core, so VASP calculated these cells. The undoped ones are our DFT code's.", "check_against_measurements": "This method missed its check: for six elements, differences between mean shifts were 0.32 V off, where 0.25 was allowed and predicting no change gives 0.44. That supports a large change's direction, and not its size. The other quantities are unchecked. No measured shift was compared for Eu. Measured with Ti alone, in other stacks: about +0.25 V for 1 nm of its oxide (Maeng et al., Applied Physics Letters 96, 082905, 2010).", "limits": "There is no silicon channel, gate metal or fixed charge, and the layer was put at the interface by hand. The potentials have no explicit long-range electrostatics. PET-MAD's energies favour large dipoles more than r²SCAN's do, so it probably exaggerates differences between layers. The slab's free faces can set its gap. The melt's height is fixed by an assumed volume for each oxide, which the added thickness mostly repeats.", "note": "This is one small glass. Its step scatters from glass to glass by 0.6 to 1.2 V, depending on the layer, so only the mean of many is a prediction. A state's shares are of its weight inside VASP's PAW spheres, and another division would give other shares.", "zero_of_the_shifts": "The blank only adds HfO₂ to HfO₂, which should shift nothing, yet its vacuum step lies 0.26 ± 0.05 V from that of the stack with no layer, for an unknown cause. So the zero of these shifts is unsure by about that much, and those from the blank were mostly more negative than the measured ones. This layer's mean shift is negative from the blank and positive from the stack with no layer, so the calculation doesn't show which way it moves a threshold.", "threshold_shift_of_all_cells_V": {"mean": -0.197, "standard_error": 0.057, "cells": 125, "mean_from_the_stack_with_no_layer": 0.061}, "r2SCAN": {"vacuum_step_hafnia_less_silica_eV": -1.901, "slab_gap_eV": 3.265, "highest_filled_state_shares": {"O": 0.92, "Si": 0.0, "Hf": 0.08, "Eu": 0.0, "Ti": 0.0}, "lowest_empty_state_shares": {"O": 0.07, "Si": 0.0, "Hf": 0.02, "Eu": 0.0, "Ti": 0.91}, "threshold_shift_V": 1.153, "largest_force_left_eV_per_angstrom": 0.121, "dopants": {"Eu": {"effective_coordination_number": 5.02, "oxygen_bond_angstrom": 2.331, "share_of_its_oxygens_on_Si": 0.6, "share_of_its_oxygens_on_Hf": 0.3}, "Ti": {"effective_coordination_number": 4.24, "oxygen_bond_angstrom": 1.858, "share_of_its_oxygens_on_Si": 0.42, "share_of_its_oxygens_on_Hf": 0.46}}, "Si_O_Si_bridges": 42, "oxygens_on_one_Si": 13, "O_O_bonds": 0}, "structure_from_the_learned_potentials": {"cell_angstrom": [10.5, 10.5, 29.0], "elements": "O Si Si O Si Si O O O O O O O O Si Si O Si O O Si O Si O O O O O O O O O Si Si Si Si O Si O O O O O O O O O Si Si Si O O Si O Si Si Si O O Si O Si O O O O O O O O Si O O O O Hf O Hf Hf O O Hf O O Hf O O O O O O O O O Hf O O O O Hf Hf O Hf Hf Hf O O Hf O Hf O O Hf Hf Hf O Hf O Hf Hf O Hf O O O O O O O O O O O O Hf O O Hf O O Hf Hf O O O O Eu O O O Ti Eu O Ti Ti Ti O O O O Ti Ti O O O O O", "tags": "00111101010010011110101010000111100000111001111110000100010111100000100121211221211121122222111212121221122221222221121211111112212111122221121211111111111111111111111", "positions_angstrom": [[3.792, 8.636, 7.693], [7.759, 6.128, 5.96], [9.556, 1.148, 9.434], [4.471, 9.554, 12.312], [0.038, 8.699, 8.96], [0.433, 8.526, 11.837], [2.529, 9.743, 5.764], [3.984, 5.229, 9.88], [0.84, 8.974, 7.568], [9.619, 7.371, 8.962], [9.82, 1.981, 8.096], [0.315, 0.647, 6.076], [0.94, 8.492, 10.302], [5.934, 2.507, 5.67], [5.158, 8.145, 8.435], [8.191, 3.697, 13.66], [8.037, 3.886, 12.055], [3.203, 1.099, 9.071], [3.348, 1.074, 16.619], [5.305, 6.587, 8.052], [1.852, 0.012, 13.302], [7.894, 6.068, 7.571], [4.667, 5.557, 11.32], [7.062, 10.428, 5.624], [6.441, 3.111, 9.888], [6.581, 5.103, 5.512], [7.075, 1.338, 7.822], [5.059, 8.904, 5.387], [7.426, 7.683, 5.551], [5.202, 8.477, 9.997], [3.032, 10.274, 14.458], [5.876, 0.507, 10.507], [7.324, 4.305, 10.629], [0.003, 4.905, 6.099], [1.467, 10.311, 6.849], [2.9, 5.617, 5.893], [6.392, 8.9, 7.692], [5.436, 4.038, 5.978], [6.753, 3.942, 14.364], [4.081, 6.894, 12.039], [8.141, 1.303, 10.168], [0.161, 3.307, 5.946], [8.515, 2.015, 5.773], [6.269, 5.486, 11.035], [1.794, 8.95, 12.758], [0.098, 1.721, 10.549], [2.633, 2.34, 9.958], [9.247, 5.058, 16.194], [6.193, 1.588, 9.209], [7.073, 1.446, 6.204], [10.377, 5.223, 7.698], [4.625, 1.343, 8.402], [3.629, 8.592, 6.058], [8.56, 4.928, 9.745], [6.535, 8.962, 6.053], [9.963, 1.967, 6.476], [4.356, 5.309, 8.317], [2.066, 0.938, 12.049], [9.2, 5.596, 5.378], [1.53, 2.155, 11.126], [3.349, 10.299, 10.023], [4.71, 9.838, 10.768], [9.686, 10.054, 9.167], [1.372, 5.433, 5.425], [4.016, 4.548, 5.306], [2.956, 5.472, 7.519], [5.168, 4.098, 7.593], [2.117, 0.875, 7.923], [0.321, 1.418, 16.652], [3.246, 7.139, 5.486], [9.157, 5.873, 8.551], [8.705, 2.124, 13.723], [4.235, 7.421, 23.694], [4.6, 0.805, 19.07], [0.737, 10.235, 23.649], [5.962, 9.851, 19.454], [4.184, 9.006, 20.058], [0.737, 3.615, 22.159], [4.237, 8.867, 22.172], [2.64, 3.921, 17.742], [5.989, 5.03, 21.677], [2.695, 5.118, 19.521], [7.655, 7.828, 15.503], [9.261, 4.556, 14.611], [4.236, 3.614, 22.161], [2.196, 1.556, 18.894], [9.885, 6.565, 16.387], [5.988, 10.28, 21.687], [0.736, 4.98, 23.634], [7.734, 10.234, 23.648], [7.739, 4.981, 23.634], [2.487, 5.029, 21.678], [7.644, 3.749, 20.043], [6.038, 3.586, 18.081], [2.646, 10.232, 19.561], [7.734, 2.177, 23.69], [5.944, 0.38, 14.737], [7.734, 7.421, 23.692], [7.686, 5.254, 16.638], [5.985, 6.276, 23.264], [7.697, 7.6, 17.514], [4.234, 2.175, 23.692], [0.737, 8.868, 22.174], [1.684, 0.062, 16.103], [7.979, 2.578, 18.483], [2.487, 2.5, 21.877], [9.487, 7.754, 21.882], [7.736, 8.868, 22.173], [9.485, 10.28, 21.692], [5.996, 5.074, 19.601], [5.985, 7.754, 21.881], [2.486, 10.281, 21.69], [9.486, 6.275, 23.264], [9.485, 1.033, 23.273], [2.486, 6.276, 23.264], [0.717, 9.374, 19.951], [0.775, 2.855, 18.276], [0.736, 2.177, 23.688], [9.322, 10.215, 19.611], [5.986, 1.029, 23.271], [6.294, 8.927, 17.725], [0.64, 7.928, 17.52], [4.331, 6.168, 19.373], [7.425, 0.81, 19.071], [0.954, 3.942, 19.918], [2.805, 7.172, 14.8], [9.949, 4.056, 17.266], [9.485, 2.502, 21.878], [4.24, 10.233, 23.646], [3.71, 2.216, 13.733], [4.237, 4.98, 23.634], [2.09, 9.368, 17.774], [1.906, 6.395, 17.871], [0.641, 8.8, 15.779], [2.944, 5.754, 16.095], [9.487, 5.029, 21.676], [5.984, 2.501, 21.878], [7.735, 3.616, 22.159], [2.487, 7.755, 21.882], [4.135, 3.652, 19.934], [4.125, 2.458, 18.069], [2.486, 1.031, 23.272], [9.779, 1.683, 19.08], [0.736, 7.421, 23.693], [5.022, 2.674, 16.135], [2.278, 4.421, 14.847], [9.495, 8.246, 14.321], [7.199, 6.443, 18.987], [7.492, 9.081, 13.104], [7.762, 9.044, 20.116], [6.153, 4.193, 16.076], [8.15, 0.461, 12.184], [4.888, 5.439, 16.172], [4.423, 1.238, 15.044], [2.858, 3.719, 13.282], [3.745, 8.082, 13.366], [10.323, 7.263, 12.586], [8.091, 2.253, 16.464], [4.231, 4.433, 12.392], [0.692, 0.561, 14.296], [9.279, 1.348, 15.409], [6.611, 9.134, 14.632], [9.934, 9.773, 12.19], [9.35, 8.723, 18.093], [8.657, 10.258, 15.184], [1.489, 3.445, 12.094], [5.16, 8.101, 14.447]]}, "structure_after_r2SCAN": {"cell_angstrom": [10.5, 10.5, 29.0], "elements": "O Si Si O Si Si O O O O O O O O Si Si O Si O O Si O Si O O O O O O O O O Si Si Si Si O Si O O O O O O O O O Si Si Si O O Si O Si Si Si O O Si O Si O O O O O O O O Si O O O O Hf O Hf Hf O O Hf O O Hf O O O O O O O O O Hf O O O O Hf Hf O Hf Hf Hf O O Hf O Hf O O Hf Hf Hf O Hf O Hf Hf O Hf O O O O O O O O O O O O Hf O O Hf O O Hf Hf O O O O Eu O O O Ti Eu O Ti Ti Ti O O O O Ti Ti O O O O O", "tags": "00111101010010011110101010000111100000111001111110000100010111100000100121211221211121122222111212121221122221222221121211111112212111122221121211111111111111111111111", "positions_angstrom": [[3.792, 8.636, 7.693], [7.759, 6.128, 5.96], [9.476, 1.12, 9.401], [4.393, 9.456, 12.298], [0.027, 8.679, 8.929], [0.395, 8.246, 11.714], [2.529, 9.743, 5.764], [4.033, 5.193, 9.891], [0.84, 8.974, 7.568], [9.568, 7.384, 8.955], [9.82, 1.981, 8.096], [0.315, 0.647, 6.076], [0.974, 8.393, 10.216], [5.934, 2.507, 5.67], [5.158, 8.145, 8.435], [8.269, 3.441, 13.574], [8.156, 3.764, 12.0], [3.205, 1.089, 9.068], [3.418, 0.699, 16.421], [5.305, 6.587, 8.052], [1.742, -0.246, 13.171], [7.894, 6.068, 7.571], [4.705, 5.454, 11.346], [7.062, 10.428, 5.624], [6.456, 3.088, 9.907], [6.581, 5.103, 5.512], [7.075, 1.338, 7.822], [5.059, 8.904, 5.387], [7.426, 7.683, 5.551], [5.198, 8.444, 10.002], [2.954, 9.994, 14.302], [5.827, 0.458, 10.561], [7.373, 4.254, 10.636], [0.003, 4.905, 6.099], [1.467, 10.311, 6.849], [2.9, 5.617, 5.893], [6.392, 8.9, 7.692], [5.436, 4.038, 5.978], [6.803, 3.627, 14.242], [4.155, 6.792, 12.078], [8.014, 1.193, 10.085], [0.161, 3.307, 5.946], [8.515, 2.015, 5.773], [6.316, 5.399, 11.132], [1.717, 8.686, 12.676], [-0.052, 1.704, 10.564], [2.558, 2.271, 9.996], [9.239, 4.724, 16.171], [6.261, 1.54, 9.256], [7.073, 1.446, 6.204], [10.377, 5.223, 7.698], [4.625, 1.343, 8.402], [3.629, 8.592, 6.058], [8.568, 4.922, 9.74], [6.535, 8.962, 6.053], [9.963, 1.967, 6.476], [4.356, 5.309, 8.317], [1.861, 0.724, 11.951], [9.2, 5.596, 5.378], [1.415, 2.038, 11.116], [3.33, 10.267, 9.998], [4.659, 9.783, 10.767], [9.686, 10.032, 9.178], [1.372, 5.433, 5.425], [4.016, 4.548, 5.306], [2.956, 5.472, 7.519], [5.168, 4.098, 7.593], [2.117, 0.875, 7.923], [0.358, 1.064, 16.517], [3.246, 7.139, 5.486], [9.157, 5.873, 8.551], [8.766, 1.863, 13.596], [4.25, 6.996, 23.463], [4.609, 0.419, 18.86], [0.753, 9.81, 23.418], [5.991, 9.487, 19.234], [4.23, 8.616, 19.847], [0.752, 3.19, 21.928], [4.253, 8.442, 21.941], [2.637, 3.546, 17.576], [6.004, 4.605, 21.446], [2.709, 4.72, 19.335], [7.653, 7.443, 15.371], [9.309, 4.286, 14.573], [4.251, 3.189, 21.93], [2.221, 1.161, 18.672], [9.863, 6.217, 16.457], [6.004, 9.855, 21.456], [0.751, 4.555, 23.403], [7.75, 9.809, 23.417], [7.754, 4.556, 23.403], [2.502, 4.604, 21.447], [7.65, 3.343, 19.837], [6.06, 3.182, 17.875], [2.726, 9.862, 19.355], [7.749, 1.752, 23.459], [6.038, 0.2, 14.387], [7.749, 6.996, 23.462], [7.66, 4.92, 16.542], [6.001, 5.851, 23.033], [7.721, 7.204, 17.368], [4.25, 1.75, 23.461], [0.752, 8.443, 21.943], [1.721, -0.298, 15.991], [8.037, 2.206, 18.28], [2.503, 2.075, 21.646], [9.502, 7.329, 21.651], [7.752, 8.442, 21.942], [9.501, 9.855, 21.461], [6.014, 4.667, 19.387], [6.001, 7.328, 21.65], [2.501, 9.856, 21.459], [9.501, 5.85, 23.033], [9.5, 0.608, 23.042], [2.501, 5.851, 23.033], [0.728, 8.883, 19.642], [0.8, 2.464, 18.11], [0.752, 1.752, 23.458], [9.29, 9.849, 19.403], [6.001, 0.604, 23.04], [6.341, 8.577, 17.52], [0.667, 7.661, 17.563], [4.348, 5.733, 19.125], [7.464, 0.431, 18.87], [0.983, 3.514, 19.755], [2.763, 6.924, 14.736], [9.852, 3.642, 17.228], [9.501, 2.076, 21.648], [4.256, 9.808, 23.415], [3.652, 1.938, 13.543], [4.253, 4.555, 23.403], [2.231, 8.996, 17.598], [1.894, 6.066, 17.787], [0.606, 8.486, 15.786], [2.957, 5.517, 16.019], [9.502, 4.604, 21.446], [6.0, 2.076, 21.647], [7.75, 3.191, 21.929], [2.502, 7.33, 21.651], [4.155, 3.244, 19.736], [4.126, 2.081, 17.857], [2.502, 0.606, 23.041], [9.804, 1.296, 18.906], [0.752, 6.996, 23.462], [4.977, 2.373, 15.921], [2.264, 4.152, 14.843], [9.539, 7.84, 14.208], [7.196, 6.08, 18.866], [7.372, 8.656, 12.992], [7.759, 8.66, 19.913], [6.129, 3.877, 15.927], [7.971, 0.152, 12.148], [4.889, 5.162, 16.038], [4.447, 0.933, 14.797], [2.846, 3.528, 13.244], [3.704, 7.967, 13.381], [10.353, 6.906, 12.371], [8.125, 1.848, 16.284], [4.206, 4.31, 12.376], [0.612, 0.224, 14.229], [9.329, 0.978, 15.233], [6.657, 8.871, 14.584], [9.833, 9.426, 12.134], [9.302, 8.426, 17.901], [8.587, 9.909, 14.97], [1.41, 3.28, 12.148], [5.047, 8.062, 14.563]]}, "run_times": ["melt and quench of 2 cells with the learned potential PET-MAD, 64 runs (167 atoms): 2,162 to 5,588 s each on 4 vCPUs (AMD EPYC, Intel Xeon).", "r²SCAN relaxation in VASP, 128 runs (167 atoms): 905 to 18,581 s each on 16 vCPUs (AMD EPYC, Intel Xeon).", "HSE06 single point in VASP, 4 runs (167 atoms): 1,545 to 2,309 s each on 16 vCPUs (AMD EPYC)."]}